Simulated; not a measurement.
{"formula": "NiSi2", "space_group": "Cmce", "property": "plasma frequency and Fermi velocity", "method": {"name": "r²SCAN", "program": "The DFT code and BoltzTraP2 26.3.1", "known_error": "In our tests on 28 metals, its plasma frequencies missed the measured ones by 13% in the median and were mostly too high, most of all in the magnets Fe and FeSn, at 1.7 and 2.6 times the measured."}, "notes": ["BoltzTraP2 interpolated the bands from 1555 irreducible k-points. The sums over the Fermi surface are at 300 K, without spin–orbit coupling. The plasma frequency is Drude's, unscreened. All electrons are taken to have one mean free path λ, which isn't calculated. Correlations that make electrons heavier are left out."], "values": {"plasma_frequency_eV": 4.16, "rms_fermi_velocity_1e5_m_per_s": 5.3, "resistivity_times_mean_free_path_1e-16_ohm_m2": 16.8, "lowest_plasma_frequency_eV": 3.29, "highest_plasma_frequency_eV": 4.61, "resistivity_times_mean_free_path_along_best_axis_1e-16_ohm_m2": 14.7, "resistivity_times_mean_free_path_along_worst_axis_1e-16_ohm_m2": 23.2}, "measured": ["Measured on NiSi2 (Fm-3m): plasma energy 4.6 eV (Drude fit to optical constants).", "Measured on Si2Ni (Fm-3m): plasma energy 4.6 eV."], "structure": {"cell": {"a": 10.132, "b": 5.471, "c": 5.469}, "sites": [["Ni", "8d", 0.1206, 0, 0], ["Si", "8e", 0.25, 0.2435, 0.25], ["Si", "8f", 0, 0.1545, 0.344]], "relaxed_in": "r²SCAN", "starting_structure": "a calculated one from the Alexandria database"}, "ground_state": {"method": "r²SCAN", "program": "dft", "energy_above_hull_meV_per_atom": 76, "magnetic_order": "none"}, "notes_on_the_results": {"notes": ["The plasma frequency is 4.61 eV along c, 4.46 along b and 3.29 along a, with a root mean square of 4.16.", "The resistivity times λ is 14.7 × 10⁻¹⁶ Ω m² along c, 14.7 along b and 23.2 along a, with a harmonic mean of 16.8.", "The remaining notes are on the crystal's structure and ground state.", "The crystal lies 76 meV per atom above another structure of this formula, a measured one (COD 1537763) in space group Fm-3m."]}, "run_times": {"this_property": ["r²SCAN single point with band energies, 8 runs (12 atoms, 300 k-points): from 5 s (bands at 100 k-points) to 13 s (bands at 778 k-points) on 16 vCPUs (AMD EPYC), summing to 82 s.", "BoltzTraP2, band interpolation and Boltzmann transport, 4 runs (12 atoms, 6 bands): from 9 s (100 irreducible k-points) to 28 s (1,555 irreducible k-points) on 4 vCPUs (AMD EPYC), summing to 57 s.", "Together these used 26 vCPU-minutes."]}}